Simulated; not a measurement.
{"formula": "ScZr5Zn4", "space_group": "P4/mmm", "property": "plasma frequency and Fermi velocity", "method": {"name": "r²SCAN", "program": "The DFT code and BoltzTraP2 26.3.1", "known_error": "In our tests on 28 metals, its plasma frequencies missed the measured ones by 13% in the median and were mostly too high, most of all in the magnets Fe and FeSn, at 1.7 and 2.6 times the measured."}, "notes": ["BoltzTraP2 interpolated the bands from 675 irreducible k-points. The sums over the Fermi surface are at 300 K, without spin–orbit coupling. The plasma frequency is Drude's, unscreened. All electrons are taken to have one mean free path λ, which isn't calculated. Correlations that make electrons heavier are left out.", "These are the figures of the magnetic order that is given, and can change much with that order."], "caution": "The crystal's structure or ground state is in some doubt; see the notes after the results.", "structure": {"cell": {"a": 3.305, "c": 17.874}, "sites": [["Sc", "1a", 0, 0, 0], ["Zr", "1d", 0.5, 0.5, 0.5], ["Zr", "2h", 0.5, 0.5, 0.1229], ["Zr", "2h", 0.5, 0.5, 0.3127], ["Zn", "2g", 0, 0, 0.2183], ["Zn", "2g", 0, 0, 0.4065]], "relaxed_in": "r²SCAN", "starting_structure": "a calculated one from the Alexandria database"}, "values": {"plasma_frequency_eV": 2.13, "rms_fermi_velocity_1e5_m_per_s": 2.84, "resistivity_times_mean_free_path_1e-16_ohm_m2": 33.4, "lowest_plasma_frequency_eV": 1.35, "highest_plasma_frequency_eV": 2.43, "resistivity_times_mean_free_path_along_best_axis_1e-16_ohm_m2": 26.7, "resistivity_times_mean_free_path_along_worst_axis_1e-16_ohm_m2": 67.7, "spin_polarisation_of_current_percent": 17}, "ground_state": {"method": "r²SCAN", "program": "dft", "energy_above_hull_meV_per_atom": 47, "magnetic_order": "ferromagnetic", "kind_of_order_is_decided_in_this_method": false}, "notes_on_the_results": {"notes": ["The plasma frequency is 2.43 eV in the ab plane and 1.35 along c, with a root mean square of 2.13.", "The resistivity times λ is 26.7 × 10⁻¹⁶ Ω m² in the ab plane and 67.7 along c, with a harmonic mean of 33.4.", "The mean plasma frequency is 1.63 eV for the majority spin and 1.37 eV for the minority spin, which add in squares. In these sums the two spins have 0.23 and 0.19 states per eV and atom, with root-mean-square velocities of 2.92 and 2.74 × 10⁵ m/s. With one relaxation time, the current's spin polarisation is 17%, in favour of the majority spin.", "The remaining notes are on the crystal's structure and ground state.", "The magnetic order is undecided, since the lowest states are too close to rank with confidence. DFT often gives a metal weak moments that the real one lacks, so this one's may not be real."]}, "run_times": {"this_property": ["r²SCAN single point with band energies, 7 runs (10 atoms, 484 k-points, spin-polarised): from 16 s (bands at 56 k-points) to 43 s (bands at 675 k-points) on 16 vCPUs (AMD EPYC), summing to 3.5 min.", "BoltzTraP2, band interpolation and Boltzmann transport, 4 runs (10 atoms, 18 bands): from 4 s (56 irreducible k-points) to 7 s (675 irreducible k-points) on 4 vCPUs (Intel Xeon), summing to 19 s.", "Together these used 57 vCPU-minutes."]}}